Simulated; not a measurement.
{"formula": "SrZnSb2", "space_group": "I4/mmm", "property": "Bader charges", "method": {"name": "r²SCAN+rVV10, with Bader's analysis of the density", "program": "our DFT code", "known_error": "In our tests on over 100 crystals, our DFT code's and VASP's mean charges of an element differed by 0.01 e in the median, and by about 0.3 e at most, in perchlorates, where our DFT code's match a calculation with all the electrons."}, "notes": ["Sites are numbered by element in the order of the structure's list, and are given only where an element's atoms differ by 0.05 e or more.", "A Bader charge is not an oxidation state: in a salt it's usually smaller, and in an alloy it also counts how the atoms share the space.", "Our own script averages the atoms' charges, and gives any maximum of the density on a bond between two like atoms of a non-metal or metalloid to those atoms.", "Electrons between the atoms, as in an electride, count as an atom's unless the density has a maximum there.", "The values leave out spin–orbit coupling."], "structure": {"cell": {"a": 4.376, "c": 22.917}, "sites": [["Sr", "4e", 0, 0, 0.1151], ["Zn", "4d", 0, 0.5, 0.25], ["Sb", "4c", 0, 0.5, 0], ["Sb", "4e", 0, 0, 0.3223]], "relaxed_in": "r²SCAN+rVV10", "starting_structure": "a calculated one from the Alexandria database"}, "values": {"mean_charges_e": {"Sr": 1.4, "Zn": 0.29, "Sb": -0.84}, "charges_of_unlike_sites_e": {"Sb1": -0.63, "Sb2": -1.06}, "mean_basin_volumes_Å3": {"Sr": 20.1, "Zn": 16.8, "Sb": 36.4}}, "ground_state": {"method": "r²SCAN+rVV10", "program": "our DFT code", "energy_above_hull_meV_per_atom": 5, "magnetic_order": "none"}, "notes_on_the_results": {"notes": ["The remaining notes are on the crystal's structure and ground state.", "The crystal lies 5 meV per atom above another structure of this formula, a measured one (COD 7221192) in space group Pnma."]}, "run_times": {"this_property": ["Our DFT code, r²SCAN+rVV10 single point with Bader charges (8 atoms, 512 k-points): 40 s on 4 vCPUs (Intel Xeon)."]}}